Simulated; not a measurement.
{"title": "Selective deposition: a molecule's loss from a full layer of SiMe₃(NMe₂) [(dimethylamino)trimethylsilane] on bare NiSi(010), in the setting Pnma, whose b is the shortest axis, by heat", "notation": "A star marks what is bound to the surface. Where an atom or a bond is called the face's, it may be the layer's.", "scope": "Only a few sorts of loss were searched, and “the by-product” is whatever leaves the layer. The molecule's going back as it came isn't among them. What a scission leaves on the metal wasn't followed further.", "series": [{"series": "Selective deposition: a molecule's loss from a layer of SiMe₃(NMe₂) [(dimethylamino)trimethylsilane] on each surface, by heat", "what_changes": "the surface"}, {"series": "Selective deposition: a molecule's loss from a layer of each inhibitor on bare NiSi(010), in the setting Pnma, whose b is the shortest axis, by heat", "what_changes": "the inhibitor"}], "method": {"slab": "The slab was cut from the bulk crystal, with 5 atomic layers. The lowest 2 are held at the bulk's places. It carries a layer of SiC₅H₁₄N from SiMe₃(NMe₂), held by C–Si and N–Si bonds (SiMe₃(NMe₂) → SiC₅H₁₄N* + ½ H₂), with 1 in the cell, or 0.9 per nm². Learned potentials proposed that packing, and it's full by our own criterion. For each sort of loss up to three molecules were tried, from the half that the potential finds better held (or the nearest pairs, for a disulfide), and the easiest is given. A weaker one may go sooner, and the last ones later. For this record DFT relaxed all but the 32 held atoms of the slab's 101 (Ni₄₀Si₄₁C₅H₁₄N), in a periodic cell of 10.18 by 11.09 Å at 90° (1.13 nm²) that is 27.5 Å high.", "dft": "Plane-wave PAW DFT, with a cutoff of 510 eV (around which the plane waves fade out), a 2×2 mesh of k-points shifted from Γ by 0.5 and 0.5 of a step, Gaussian smearing of 0.2 eV and a dipole correction. Structures were converged on r²SCAN+rVV10's own forces, to 0.03 eV/Å unless a doubt says otherwise, by our optimiser, in which a learned potential only chooses the next point. Each energy is then a single point with a search for lower electronic states, magnetic ones included. The values in optB88-vdW, rev-vdW-DF2 and RPBE are such single points on r²SCAN+rVV10's structures, and not those methods' own minima or saddles. RPBE has no dispersion term, so can put a state that dispersion binds, as it does a large adsorbed molecule, far too high.", "search_for_reactions": "The sorts of reaction were chosen by rule, from the molecule's groups and the face's sites. Each was searched with the potential PET-MAD (PET-MAD-S 1.6, learned from r²SCAN without spin), with D3(BJ) added, from many conformers at a few sites of each kind, by climbing from half-made bonds and by driving them. DFT followed the likeliest paths of the likeliest sorts, going by their tops and by how firmly their products are held. A product is its own path's, and a lower one may lie at another site. A saddle has a negative curvature in DFT, and was followed down on both sides. No barrier was searched for between the layer and a path's own start. A lower path, or another reaction altogether, may exist.", "warnings": "The optimiser's points go through the program's interface for dynamics, which can warn of a trajectory's energy whenever the search jumps to an unrelated structure. A real change of electronic state at a given structure shows against its single point, and is then listed as a doubt.", "states": "All of these are r²SCAN+rVV10's, unless a key names another method. An atom's number is its place in the cell, and a bonded neighbour is any atom within about 1.3 times the sum of the covalent radii, which at a saddle can be a mere contact. Energies count from the surface before the step, with any arriving gas far away. An imaginary wavenumber is from DFT's curvature along a direction that the optimiser's model gave, so its size is a lower limit. The dipole is the whole cell's, and is positive where its positive end is on top. Lists of vibrations hold the other atoms still, and so can give a smaller imaginary one. Positions are those of the molecule and the atoms that hold it, with the vacuum along +z."}, "known_errors": ["This method's transition states missed our check against measurements: r²SCAN+rVV10 put 18 of 19, mostly of small molecules on silicon and metals, lower against the gas than experiments do, and was off by 0.38 eV on average (76% of their mean size, or 3.7 decades in a rate at 250 °C), and rev-vdW-DF2 by 0.30 eV (59%). A second check judged r²SCAN+rVV10's mean errors by pass marks that we fixed beforehand. Its measurements are mostly of small molecules, and its desorptions mostly of weakly bound ones, near 200 K. The 55 free-energy barriers to desorption from metals were 22% off, mostly too high, which passes, but is no better than guessing one value for all (rev-vdW-DF2 was 30% off, mostly too low, and misses). Without Au and Ag r²SCAN+rVV10's error is 32%, which would miss. The 31 on bare oxides and graphite were 18% off, which passes (rev-vdW-DF2 was 29% off, and misses). The 20 prefactors of desorption were 1.5 decades off, mostly too high, which only just passes, but is no better than guessing one value for all. The 16 free-energy barriers to a first reaction on metals were 26% off, mostly too low, which misses (rev-vdW-DF2 was 26% off, mostly too low, and misses). The 14 free-energy barriers to a layer's decomposition on metals were 51% off, mostly too high, which misses, and is no better than guessing one value for all (rev-vdW-DF2 was 50% off, and misses). The worst was four times too high, in a perfect layer that left its fragments no free site, and 3 more layers gave no value. The 10 chances that a precursor reacts at a collision were 4.2 decades off, too high in 8, which misses, and is no better than guessing one value for all (rev-vdW-DF2 was 4.0 decades off, too high in 8, and misses). About half of those references are our estimates from the dose that saturates a face, whereas the calculation is for its best site. The 12 chances that H₂ or CH₄ reacts at a collision with a metal were 1.6 decades off, too high in 12, which passes (rev-vdW-DF2 was 1.0 decades off, too high in 10, and passes). The 43 full layers' densities were 27% off, which misses. On metals the outcome was right for 42 of 43 molecules that react on heating, and 18 of 27 that leave whole, which misses. Another 5 of its slowest cases hadn't ended. No rate was checked for a precursor of Mo, Ru or Hf, on a native oxide, or for any precursor on a layer.", "Outside the rates, energies are electronic ones, extrapolated to no smearing, with no zero-point, thermal or entropy terms and no spin–orbit coupling. They hold for this slab and coverage, and the slab's size wasn't varied for this case.", "The layer is one small, perfect patch, and its neighbours' rearranging adds noise to every energy. A molecule beside a gap, a step or an earlier loss may go much sooner. One that has made further bonds to the face or to its neighbours, which this layer leaves out, may go much later.", "These are calculated steps on ideal slabs, and no forecast of whether or where a film grows, even where the methods agree. A rule that we built on such steps called 22 of 50 published cases of selective deposition rightly (44%), where always saying “no selectivity” gets 25.", "The NiSi(010) slab isn't in its lowest form. The values here count from the slab as it was prepared, unless they say otherwise. We didn't test whether a state has taken a lower form."], "doubts": ["Only the scission of one of each molecule's Si–C bonds was searched. Its other bonds may part far sooner.", "Some of these results are doubtful; see the notes after them."], "reactions": [{"sort": "Si–C scission", "equation": "C₅H₁₄NSi* → CH₂* + C₄H₁₂NSi*", "reacting_bonds": {"where_the_path's_search_began": "with the Si brought to a Ni atom bonded to four Ni and six Si, for the first molecule that was tried", "bonds_to_break": ["Si81–C82"], "pairs_that_the_search_drew_together": ["Si81–Ni52"], "bonds_free_to_break_or_stay": ["N94–Si78"]}, "outcome": "One saddle was found on the path.", "values": [{"quantity": "energy of the highest saddle, from the surface before it", "eV": {"r²SCAN+rVV10": 2.07, "optB88-vdW": 1.87, "rev-vdW-DF2": 1.86, "RPBE": 2.15}, "agreement": "The slab's 3 methods with dispersion agree on the sign, and span 0.21 eV, or 10% of r²SCAN+rVV10's value. RPBE, without dispersion, has the same sign as r²SCAN+rVV10."}, {"quantity": "reaction energy with all the products on the surface, from the surface before it", "eV": {"r²SCAN+rVV10": 1.13, "optB88-vdW": 0.98, "rev-vdW-DF2": 0.98, "RPBE": 1.18}, "agreement": "The slab's 3 methods with dispersion agree on the sign, and span 0.15 eV, or 13% of r²SCAN+rVV10's value. RPBE, without dispersion, has the same sign as r²SCAN+rVV10."}], "states": [{"state": "the path's start", "is": "a minimum", "energy_eV": 0.0, "lengths_Å": {"Si81–C82": 1.86, "Si81–Ni52": 4.34, "N94–Si78": 2.02}}, {"state": "the saddle", "is": "a saddle", "energy_eV": 2.07, "lengths_Å": {"Si81–C82": 2.12, "Si81–Ni52": 3.99, "N94–Si78": 1.99}, "imaginary_wavenumber_per_cm": 304, "bonded_neighbours_Å": {"Ni52": "Si62 2.30, Si46 2.31, Si76 2.33, Si78 2.35, Si59 2.35, Si44 2.48", "Si78": "N94 1.99, Ni65 2.26, Ni69 2.30, Ni52 2.35, Ni54 2.38, Si59 2.53", "Si81": "C89 1.87, C85 1.88, C82 2.12, N94 1.97, Si76 2.54", "C82": "H83 1.09, H84 1.09, Si76 1.92, Si81 2.12, Ni68 2.16", "N94": "C95 1.48, C93 1.49, Si81 1.97, Si78 1.99"}, "bader_charges_e": {"Ni52": -0.49, "Si78": 0.82, "Si81": 2.55, "C82": -1.29, "N94": -1.54}, "work_function_eV": 3.42, "dipole_e_Å": 0.95, "other_bonds_since_the_reactants": "Ni68–C82 and Si76–Si81 formed, and Ni68–Si75 parted"}, {"state": "the path's end", "is": "a minimum", "energy_eV": 1.13, "lengths_Å": {"Si81–C82": 3.17, "Si81–Ni52": 3.84, "N94–Si78": 1.98}, "bonded_neighbours_Å": {"Ni52": "Si62 2.28, Si46 2.33, Si59 2.33, Si78 2.38, Si44 2.45, Si76 2.55", "Si78": "N94 1.98, Ni65 2.25, Ni69 2.33, Ni54 2.35, Ni52 2.38, Si59 2.51", "Si81": "C89 1.87, C85 1.88, N94 1.88, Si76 2.35", "C82": "H83 1.09, H84 1.11, Si76 1.95, Ni68 1.97, Ni72 2.19", "N94": "C95 1.49, C93 1.49, Si81 1.88, Si78 1.98"}, "bader_charges_e": {"Ni52": -0.44, "Si78": 0.77, "Si81": 1.85, "C82": -0.96, "N94": -1.59}, "work_function_eV": 3.49, "dipole_e_Å": 0.91, "other_bonds_since_the_reactants": "Ni68–C82, Ni72–C82 and Si76–Si81 formed"}], "vibrations_at_its_top": {"method": "r²SCAN+rVV10, harmonic, with imaginary wavenumbers written as negative", "moving_atoms": "CH2Si2", "zero_point_energy_less_the_reactants_eV": -0.07, "wavenumbers_per_cm": [3110, 2989, 1313, 823, 760, 658, 611, 521, 466, 333, 322, 295, 279, 210, -268]}, "positions_Å": {"the saddle": "Si44 6.71 7.80 9.38; Si46 4.17 6.08 9.39; Ni52 5.08 7.25 11.16; Ni54 2.58 6.65 11.24; Si59 6.01 5.10 11.10; Si62 3.43 8.85 11.06; Ni65 2.46 4.32 12.54; Ni68 7.61 10.19 12.66; Ni69 5.03 3.63 12.48; Si76 6.65 8.14 12.63; Si78 4.20 5.75 12.74; Si81 6.22 7.29 14.98; C82 7.62 8.68 14.21; H83 7.32 9.48 14.88; H84 8.62 8.28 14.40; C85 5.74 8.31 16.49; C89 7.31 5.88 15.55; C93 4.42 5.12 15.45; N94 4.53 6.34 14.61; C95 3.41 7.23 15.01", "the path's end": "Si44 6.71 7.77 9.42; Si46 4.17 6.11 9.43; Ni52 5.11 7.27 11.21; Ni54 2.55 6.65 11.26; Si59 6.01 5.11 11.15; Si62 3.49 8.86 11.12; Ni65 2.43 4.23 12.54; Ni68 7.63 10.30 12.49; Ni69 5.03 3.56 12.46; Ni72 9.96 9.74 12.73; Si76 6.77 8.06 12.98; Si78 4.13 5.69 12.71; Si81 6.04 6.99 14.93; C82 8.23 9.01 13.85; H83 8.05 9.46 14.84; H84 9.10 8.33 13.89; C85 5.81 8.18 16.37; C89 7.13 5.61 15.58; C93 4.13 4.98 15.43; N94 4.36 6.21 14.61; C95 3.30 7.19 14.98"}}], "rates": {"about": "Rates are by transition-state theory, from each named method's energies on r²SCAN+rVV10's structures, with a value for each temperature. The spread is the range of the methods' logarithms. rev-vdW-DF2 and optB88-vdW are close kin, so their agreement shows little. Gases are ideal, with their translation, rigid rotation, symmetry number and spin. Calculated vibrations are r²SCAN+rVV10's harmonic ones, of the whole molecule and of the surface's light atoms that it engages. A small imaginary one counts as real, and any under 50 cm⁻¹ is raised to that. Estimated vibrations come from a rule of ours, which turns a gas's rigid motions into soft vibrations and is fitted to calculated ones, so their prefactors are only typical ones. On 919 calculated states, most of them outside that fit, it misses the free energy's thermal part by 12% on average (about 13-fold in a rate at 280 °C), and by far more with bulky ligands, so it's shifted to match a like calculated state where there is one. “At once” marks a constant over kT/h, about 10¹³ s⁻¹, where this theory fails and no spread is given. A reaction's rate is how fast an unreacted site is converted for good, if that were its only reaction. A product can fall back until its by-product leaves, or until a further step uses it up, which is assumed to take a second. Only the time that a site spends unreacted is counted, so a rate can exceed that step's. Tunnelling, other conformers and a weakly bound molecule's free gliding are left out, so the spread isn't the whole error. These are single steps on an ideal face, and not rates of growth.", "celsius": [150, 250, 350, 450], "reactions": [{"equation": "C₅H₁₄NSi* → CH₂* + C₄H₁₂NSi*", "note": "By r²SCAN+rVV10 at 150 °C its product mostly falls back, so its rate rests on the assumed further step, and would be higher if that is quicker, as when its parts move apart on the metal or one of them desorbs.", "vibrations": "calculated and estimated", "over_its_transition_state": {"log10_prefactor_per_second_at_250_C": 13.3, "arrhenius_activation_energy_eV_at_250_C": {"r²SCAN+rVV10": 2.04, "rev-vdW-DF2": 1.83, "optB88-vdW": 1.83}, "log10_rate_constant_per_second": {"r²SCAN+rVV10": [-11.0, -6.3, -3.2, -0.9], "rev-vdW-DF2": [-8.5, -4.3, -1.5, 0.6], "optB88-vdW": [-8.5, -4.3, -1.5, 0.6], "spread": [2.5, 2.0, 1.7, 1.5]}}, "log10_reverse_rate_constant_per_second": {"r²SCAN+rVV10": [1.7, 3.9, 5.5, 6.6], "rev-vdW-DF2": [2.4, 4.5, 5.9, 7.0], "optB88-vdW": [2.4, 4.5, 6.0, 7.0], "spread": [0.7, 0.6, 0.5, 0.4]}, "log10_rate_of_first_reaching_its_product_per_site_per_second": {"r²SCAN+rVV10": [-11.0, -6.3, -3.2, -0.9], "rev-vdW-DF2": [-8.5, -4.3, -1.5, 0.6], "optB88-vdW": [-8.5, -4.3, -1.5, 0.6], "spread": [2.5, 2.0, 1.7, 1.5]}, "log10_rate_per_site_per_second": {"r²SCAN+rVV10": [-12.7, -10.3, -8.7, -7.5], "rev-vdW-DF2": [-10.9, -8.8, -7.4, -6.4], "optB88-vdW": [-10.9, -8.9, -7.5, -6.5], "spread": [1.8, 1.5, 1.3, 1.1]}}]}, "notes_on_the_results": {"doubts": ["This five-layer slab takes a (1×2) distortion of up to 0.5 Å, which is calculated and not a measured one, and an adsorbate can change it.", "In C₅H₁₄NSi* → CH₂* + C₄H₁₂NSi* nothing was followed to the gas. Its products lie where the path ended, which may be far above their lowest places. So the molecule may decompose nearly as fast as it crosses that top."]}, "run_times": ["r²SCAN+rVV10 relaxation, with the learned potential PET-MAD choosing the steps (101 atoms): 219 s on 16 vCPUs (Intel Xeon).", "r²SCAN+rVV10 single point, with a search for lower electronic states, 4 runs (101 atoms): 449 to 881 s each on 16 vCPUs (AMD EPYC, Intel Xeon).", "search for the step's paths with the learned potential PET-MAD and D3(BJ) (101 atoms): 1,351 s on 32 vCPUs (Intel Xeon).", "r²SCAN+rVV10 search for saddles and their ends in the DFT code, with the learned potential PET-MAD choosing the steps (101 atoms): 778 s on 16 vCPUs (AMD EPYC).", "rev-vdW-DF2 single point, with a search for lower electronic states (101 atoms): 271 s on 16 vCPUs (Intel Xeon).", "optB88-vdW single point, with a search for lower electronic states (101 atoms): 225 s on 16 vCPUs (AMD EPYC).", "RPBE single point, with a search for lower electronic states (101 atoms): 259 s on 16 vCPUs (Intel Xeon).", "rev-vdW-DF2 single points on 2 structures in the DFT code, with a search for lower electronic states (101 atoms): 461 s on 16 vCPUs (AMD EPYC).", "optB88-vdW single points on 2 structures in the DFT code, with a search for lower electronic states (101 atoms): 779 s on 16 vCPUs (Intel Xeon).", "RPBE single points on 2 structures in the DFT code, with a search for lower electronic states (101 atoms): 461 s on 16 vCPUs (Intel Xeon).", "r²SCAN+rVV10 force constants by finite differences in the DFT code, 2 runs (101 atoms): 1,130 to 1,404 s each on 16 vCPUs (Intel Xeon)."]}